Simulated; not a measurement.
{"formula": "BaPd4In6", "space_group": "P-6m2", "property": "plasma frequency and Fermi velocity", "method": {"name": "r²SCAN", "program": "The DFT code and BoltzTraP2 26.3.1", "known_error": "In our tests on 28 metals, its plasma frequencies missed the measured ones by 13% in the median and were mostly too high, most of all in the magnets Fe and FeSn, at 1.7 and 2.6 times the measured."}, "notes": ["BoltzTraP2 interpolated the bands from 209 irreducible k-points. The sums over the Fermi surface are at 300 K, without spin–orbit coupling. The plasma frequency is Drude's, unscreened. All electrons are taken to have one mean free path λ, which isn't calculated. Correlations that make electrons heavier are left out."], "structure": {"cell": {"a": 7.884, "c": 4.425}, "sites": [["Ba", "1a", 0, 0, 0], ["Pd", "1c", "1/3", "2/3", 0], ["Pd", "3k", 0.7901, 0.2099, 0.5], ["In", "3j", 0.5343, 0.4657, 0], ["In", "3k", 0.1991, 0.8009, 0.5]], "relaxed_in": "r²SCAN", "starting_structure": "a calculated one from the Alexandria database"}, "values": {"plasma_frequency_eV": 4.81, "rms_fermi_velocity_1e5_m_per_s": 7.68, "resistivity_times_mean_free_path_1e-16_ohm_m2": 17.3, "lowest_plasma_frequency_eV": 3.82, "highest_plasma_frequency_eV": 6.33, "resistivity_times_mean_free_path_along_best_axis_1e-16_ohm_m2": 10.7, "resistivity_times_mean_free_path_along_worst_axis_1e-16_ohm_m2": 25.0}, "ground_state": {"method": "r²SCAN", "program": "dft", "energy_above_hull_meV_per_atom": 3, "magnetic_order": "none"}, "notes_on_the_results": {"notes": ["The plasma frequency is 3.82 eV in the ab plane and 6.33 along c, with a root mean square of 4.81. On their own k-mesh, these sums have 0.32 states per eV and atom at the Fermi level.", "The resistivity times λ is 25.0 × 10⁻¹⁶ Ω m² in the ab plane and 10.7 along c, with a harmonic mean of 17.3."]}, "run_times": {"this_property": ["r²SCAN single point with band energies (11 atoms, 225 k-points, bands at 42 k-points): 27 s on 4 vCPUs (AMD EPYC).", "r²SCAN single point with band energies, 4 runs (11 atoms, 225 k-points): from 14 s (bands at 96 k-points) to 47 s (bands at 320 k-points) on 16 vCPUs (AMD EPYC), summing to 2.1 min.", "BoltzTraP2, band interpolation and Boltzmann transport, 3 runs (11 atoms, 7 bands): from 8 s (96 irreducible k-points) to 10 s (209 irreducible k-points) on 4 vCPUs (AMD EPYC), summing to 27 s.", "Together these used 37 vCPU-minutes."]}}